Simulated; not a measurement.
{"formula": "YZrRu2", "space_group": "P4/mmm", "property": "Mössbauer parameters", "of": {"nucleus": "99Ru"}, "method": {"name": "r²SCAN", "program": "dft", "known_error": "In our tests its isomer shifts missed 11 measured ones by 0.06 mm/s on average, of a range of 1.9."}, "notes": ["The parameters are for atoms at rest. Velocities are for the γ ray of 89.4 keV. The coupling is eQVzz, for the excited level's tabulated quadrupole moment Q of +231 mb (Stone, IAEA, INDC(NDS)-0833, 2021).", "The isomer shift is against Ru metal, from the density at the nucleus by a straight line that is fitted to the measured shifts of 11 sites. Four of those are complex ions, which we calculated in salts of our own choice. We haven't compared this nucleus's calculated couplings with measured ones."], "caution": "The crystal's structure or ground state is in some doubt; see the notes after the results.", "structure": {"cell": {"a": 3.308, "c": 6.724}, "sites": [["Y", "1a", 0, 0, 0], ["Zr", "1b", 0, 0, 0.5], ["Ru", "2h", 0.5, 0.5, 0.2697]], "relaxed_in": "r²SCAN", "starting_structure": "a calculated one from the Open Quantum Materials Database"}, "values": {"sites": {"Ru": {"isomer_shift_mm_per_s": -0.11, "quadrupole_coupling_mm_per_s": 0.05, "Vzz_1e21_V_per_m2": 0.59, "asymmetry": 0, "Vzz_axis": "along c (towards a neighbouring Ru)"}}}, "ground_state": {"method": "r²SCAN", "program": "dft", "energy_above_hull_meV_per_atom": 0, "magnetic_order": "none"}, "notes_on_the_results": {"notes": ["By Löwdin's projections, Ru's d orbitals hold 7.50 electrons, and dxy + dx²−y² − (dxz + dyz)/2 − dz² is −0.01, with z along the axis of Vzz. These counts move charge from anions to cations, so they compare only between sites with like neighbours, and to about 0.03 electron. A positive imbalance makes Vzz more positive, but uneven p orbitals, which aren't counted, often outweigh it.", "The remaining notes are on the crystal's structure and ground state.", "Learned potentials relaxed some other structures of this formula and put them higher, and DFT didn't calculate them, so one may still be lower."]}, "run_times": {"this_property": ["r²SCAN single point with electric field gradients (4 atoms, 13,750 k-points): 19 s on 16 vCPUs (AMD EPYC).", "r²SCAN single point with electric field gradients (4 atoms, 5,184 k-points): 28 s on 4 vCPUs (AMD EPYC).", "r²SCAN single point (4 atoms, 2,744 k-points): 30 s on 4 vCPUs (Intel Xeon).", "Together these used 8.9 vCPU-minutes."]}}